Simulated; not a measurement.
{"formula": "MgCdTe2", "space_group": "I-42d", "property": "relaxed structure and formation energy", "method": {"name": "r²SCAN+rVV10", "program": "dft", "known_error": "On compounds with a large volume per atom in our tests, it missed measured formation enthalpies by 0.06 eV per atom and volumes by 1.7% on average. Its competing phases and elements may have used one too. Put on one zero, their energies agreed within 0.13 meV per atom in nine of ten, but about one magnetic run in fifty ended in another state."}, "notes": ["A learned potential took the relaxation's first steps, and DFT finished it. No distortion of lower symmetry was looked for, except any that an order of spins or orbitals brings, so the crystal may be unstable against one.", "The values with spin–orbit coupling rest on a further run, with no atom moved. All the others leave it out.", "The hull is built from a list of measured and predicted phases of these elements, in the same method. Most of those were relaxed by a learned potential and then loosely by DFT, which in a few left the potential's cell as it was.", "The formation energy is relative to hcp Mg, hcp Cd and trigonal Te.", "The relaxed crystal is itself among the listed phases, one from the Materials Project.", "The gap in r²SCAN+rVV10 is typically 20 to 30% too narrow, by our tests.", "With spin–orbit coupling a gap in r²SCAN+rVV10 is usually too narrow, so it needn't be nearer the real one than the gap without."], "structure": {"cell": {"a": 6.471, "c": 12.977}, "sites": [["Mg", "4a", 0, 0, 0], ["Cd", "4b", 0, 0, 0.5], ["Te", "8d", 0.2441, 0.25, 0.125]], "relaxed_in": "r²SCAN+rVV10", "before_relaxation": {"source": "a calculated one from the Materials Project", "space_group": "I-42d", "cell": {"a": 6.513, "c": 13.043}, "sites": [["Mg", "4a", 0, 0, 0], ["Cd", "4b", 0, 0, 0.5], ["Te", "8d", 0.2442, 0.25, 0.125]]}}, "values": {"formation_energy_eV_per_atom": -0.77, "energy_above_hull_meV_per_atom": 3, "cohesive_energy_eV_per_atom": 2.81, "band_gap_eV": 2.12, "gap_is_direct": true, "least_direct_gap_eV": 2.12, "density_g_per_cm3": 4.79, "volume_Å3_per_atom": 33.97, "magnetic_order": "none", "formation_energy_with_spin_orbit_eV_per_atom": -0.762, "band_gap_with_spin_orbit_eV": 1.86, "least_direct_gap_with_spin_orbit_eV": 1.86, "dimensions_of_bonding": 3, "is_polar": false, "nearest_neighbours_Å": {"Mg–Te": 2.78, "Cd–Te": 2.83}, "neighbours": {"Mg": "4 Te at 2.78 Å [MgTe₄ tetrahedron]", "Cd": "4 Te at 2.83 Å [CdTe₄ tetrahedron]", "Te": "2 Mg at 2.78 Å and 2 Cd at 2.83 Å"}, "lowest_mixture_of_other_formulas": [{"formula": "CdTe", "space_group": "F-43m", "share_of_atoms": 0.5, "formation_energy_eV_per_atom": -0.517, "structure_is_from": "the Materials Project"}, {"formula": "MgTe", "space_group": "P6_3mc", "share_of_atoms": 0.5, "formation_energy_eV_per_atom": -1.029, "structure_is_from": "the Materials Project"}], "energy_above_that_mixture_meV_per_atom": 3}, "notes_on_the_results": {"notes": ["Through its 4 Te, Mg shares corners with 4 Mg (Mg–Te–Mg 111°) and 8 Cd. Through its 4 Te, Cd shares corners with 8 Mg and 4 Cd (Cd–Te–Cd 108°).", "Another structure of this formula, one from the Materials Project in space group R3m, is level with the crystal, and has nearly the same volume.", "No moments survive from a start with parallel spins.", "The band gap is direct, at Γ."]}, "run_times": {"relaxation_and_ground_state": ["The learned potential PET-MAD, first guess at the structure, which DFT may not use (8 atoms): 10 s on 4 vCPUs (Intel Xeon).", "r²SCAN+rVV10 single point, 3 runs (8 atoms): from 6 s (3×3×3 k-mesh) to 11 s (147 k-points) on 4 vCPUs (AMD EPYC), summing to 27 s.", "r²SCAN+rVV10 relaxation (8 atoms, 32 k-points, 5 steps): 11 s on 4 vCPUs (AMD EPYC).", "r²SCAN+rVV10 single point with band energies, 2 runs (8 atoms, 32 k-points): 7 s (bands at 3 k-points) and 15 s (bands at 39 k-points) on 4 vCPUs (AMD EPYC).", "r²SCAN+rVV10+SOC single point with band energies, 2 runs (8 atoms, 3×3×3 k-mesh): 6 s (with a search for the band edges over many further k-points) and 9 s (bands at 8 k-points) on 16 vCPUs (AMD EPYC).", "Together these used 8.7 vCPU-minutes."]}}